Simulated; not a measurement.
{"formula": "CsNdTa2O7", "space_group": "P4/mmm", "property": "effective masses", "method": {"name": "r²SCAN without spin–orbit coupling or phonons, as the bare bands' conductivity masses, averaged over each edge's carriers at 300 K", "program": "Our DFT code and BoltzTraP2 26.3.1", "known_error": "We have no test with 4f electrons in the core, and in our tests against HSE06 with spin–orbit coupling, r²SCAN's mean masses were 8% off for the electrons of 12 semiconductors and 13% off for the holes of nine, which were mostly too light."}, "notes": ["A carrier's mass is the harmonic mean over directions.", "The distance to the next band is the least at one k-point, among the states within 0.1 eV of the edge.", "Spin–orbit coupling on its heavy atoms can change the masses markedly.", "Real 4f levels, which are left out, can lie within the gap, and then take the place of a band edge.", "Values are capped at 50 mₑ. A heavier mass is only rough, and the interpolation's noise can make it far too light.", "The remaining notes are on the crystal's structure and ground state.", "Nd is calculated as trivalent, with its 4f electrons held in the core, so their moment and levels are left out. Its PAW file is pslibrary's, regenerated with an added f projector that was set by agreement with VASP.", "The gap in r²SCAN is usually too narrow, but the 4f levels that are left out, above all Pr's and Tb's, can really lie inside a wide gap, and make the real one narrower still.", "The ground state's values with spin–orbit coupling are our DFT code's without it, plus the changes that VASP finds in r²SCAN, since our DFT code can't add it with our PAW files that hold 4f electrons in the core."], "structure": {"cell": {"a": 3.882, "c": 11.376}, "sites": [["Cs", "1a", 0, 0, 0], ["Nd", "1b", 0, 0, 0.5], ["Ta", "2h", 0.5, 0.5, 0.3036], ["O", "1d", 0.5, 0.5, 0.5], ["O", "2h", 0.5, 0.5, 0.1467], ["O", "4i", 0, 0.5, 0.3417]], "relaxed_in": "r²SCAN", "starting_structure": "a calculated one from the Open Quantum Materials Database"}, "values": {"electron_mass_mₑ": 0.52, "electron_masses_by_direction_mₑ": {"in the ab plane": 0.34, "along c": "over 50"}, "electron_density_of_states_mass_mₑ": 1.2, "effective_density_of_conduction_states_at_300_K_per_cm3": 3.2e+19, "conduction_bottom_at": "Γ", "distance_to_the_next_conduction_band_eV": 0.18, "hole_mass_mₑ": 2.7, "hole_masses_by_direction_mₑ": {"in the ab plane": 1.9, "along c": 33}, "hole_density_of_states_mass_mₑ": 4.8, "effective_density_of_valence_states_at_300_K_per_cm3": 2.7e+20, "valence_top_at": "M", "distance_to_the_next_valence_band_eV": 0.0}, "ground_state": {"method": "r²SCAN", "program": "our DFT code", "energy_above_hull_meV_per_atom": 32, "magnetic_order_without_4f_moments": "none"}, "notes_on_the_results": {"notes": ["Electrons, whose edge lies at Γ: 0.34 mₑ in the ab plane and over 41000 along c, with a harmonic mean of 0.52. Their density-of-states mass, with all bands and valleys, is 1.18 mₑ. At the edge's own wavevector, the next band lies 0.20 eV higher. Among the states within 0.1 eV of the edge, that vertical distance falls to about 0.18 eV.", "Two bands meet at the valence top."]}, "run_times": {"this_property": ["Our DFT code, r²SCAN single point with band energies, 2 runs (11 atoms, 50 k-points): 7 s (bands at 1 k-point) and 14 s (bands at 44 k-points) on 4 vCPUs (AMD EPYC).", "Our DFT code, r²SCAN single point with band energies, 5 runs (11 atoms, 50 k-points): from 6 s (bands at 155 k-points) to 13 s (bands at 320 k-points) on 16 vCPUs (AMD EPYC), summing to 55 s.", "BoltzTraP2, band interpolation and Boltzmann transport (11 atoms, 5 bands, 614 irreducible k-points): 19 s on 4 vCPUs (AMD EPYC).", "Together these used 17 vCPU-minutes."]}}